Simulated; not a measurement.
{"formula": "BaSr3Al8", "space_group": "P3m1", "property": "Bader charges", "method": {"name": "r²SCAN, with Bader's analysis of the density", "program": "our DFT code", "known_error": "In our tests on over 100 crystals, our DFT code's and VASP's mean charges of an element differed by 0.01 e in the median, and by about 0.3 e at most, in perchlorates, where our DFT code's match a calculation with all the electrons."}, "notes": ["Sites are numbered by element in the order of the structure's list, and are given only where an element's atoms differ by 0.05 e or more.", "A Bader charge is not an oxidation state: in a salt it's usually smaller, and in an alloy it also counts how the atoms share the space.", "Our own script averages the atoms' charges, and gives any maximum of the density on a bond between two like atoms of a non-metal or metalloid to those atoms.", "Electrons between the atoms, as in an electride, count as an atom's unless the density has a maximum there."], "caution": "The crystal's structure or ground state is in some doubt; see the notes after the results.", "values": {"mean_charges_e": {"Ba": 0.95, "Sr": 1.23, "Al": -0.58}, "charges_of_unlike_sites_e": {"Al1": -0.51, "Al2": -0.5, "Al3": -0.59, "Al4": -0.62}, "mean_basin_volumes_Å3": {"Ba": 26.4, "Sr": 19.8, "Al": 25.7}}, "structure": {"cell": {"a": 5.912, "c": 9.636}, "sites": [["Ba", "1a", 0, 0, 0], ["Sr", "1a", 0, 0, 0.3654], ["Sr", "1b", "1/3", "2/3", 0.5012], ["Sr", "1b", "1/3", "2/3", 0.8673], ["Al", "1c", "2/3", "1/3", 0.4381], ["Al", "1c", "2/3", "1/3", 0.9366], ["Al", "3d", 0.4988, 0.5012, 0.1882], ["Al", "3d", 0.8332, 0.1668, 0.6796]], "relaxed_in": "r²SCAN", "starting_structure": "a calculated one from the Alexandria database"}, "ground_state": {"method": "r²SCAN", "program": "our DFT code", "energy_above_hull_meV_per_atom": 59, "magnetic_order": "none"}, "notes_on_the_results": {"notes": ["The remaining notes are on the crystal's structure and ground state.", "Another structure of this formula, one from Alexandria in space group R3m, lies 22 meV per atom below the crystal."]}, "run_times": {"this_property": ["Our DFT code, r²SCAN single point with Bader charges (12 atoms, 450 k-points): 6 s on 16 vCPUs (AMD EPYC)."]}}